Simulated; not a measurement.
{"step": "Pt(cod)* → Pt(cyclo[CH2CH2CHCHCH2CHCHCH])* + H*", "abbreviations": {"cod": "1,5-cyclooctadiene, C8H12"}, "face": "Pt(111)", "about": "Part of a network of reactions for the thermal atomic layer deposition of Pt on itself. The slab was cut from the crystal at rev-vdW-DF2's lattice (a = 3.954 Å), and is 6.8 Å thick, with its lowest 50% of atoms held. In rev-vdW-DF2's tests of this slab with Cl, CO and an adatom, a finer k-mesh than the energies' moved an energy of adsorption by up to 0.02 eV (1.5%), a wider cell (where the site was the same) by 0.03 eV (1.7%), and more held layers by 0.04 eV (2.7%), where the percentages are of those energies' mean size.", "method": "Plane-wave PAW DFT in our DFT code. rev-vdW-DF2 made the structures and vibrations, from starts that learned potentials proposed, and r²SCAN+rVV10, optB88-vdW and RPBE are single points on those structures. optB88-vdW is close kin to rev-vdW-DF2, so their agreement shows little, and RPBE has no dispersion, so it binds large fragments too weakly. A star marks what is adsorbed. Each fragment is alone in its cell on a clean face, where a film that grows is crowded and rough. Energies are electronic, with no zero-point energy unless they say so. The slab is Pt76, with its lowest 38 atoms held, in a cell of 1.29 nm² by 25 Å, with a dipole correction. Its k-mesh is 2×2 shifted for structures and 3×3 shifted for energies, which are extrapolated from a Gaussian smearing of 0.2 eV. Each energy had a search for lower electronic states. rev-vdW-DF2's also tested for a magnet, and the other methods have spin only where it found one. Wavenumbers are with the slab held still, so by the reduced mass the stretch of a bond to one of its atoms is too low, by up to about half where that atom is much the lighter. Reactants and products are each at their lowest found, and apart, from runs that aren't among those timed here. Atoms count as bonded within 1.22 times the sum of their covalent radii plus 0.1 Å, and hollows of different stacking aren't told apart.", "search": "The learned potential PET-MAD began 18 scans and 40 guesses with the bonds half made, and refined the lowest, which it also tried at 24 other places. Another learned potential climbed from 32 copies of the lowest tops. DFT tried 4 of the lowest paths, and a lower one may exist. Moves between sites and conformers are taken to be faster than the step. One calculator jumped between all these structures, which is the likely cause of any warning on its trajectory's energy.", "known_errors": ["Against 15 barriers of small molecules on Ru, Rh, Ir and NiAl, derived from measurements (three are those of functionals that match molecular beams, one of them RPBE), the mean absolute error was 0.41 eV (46% of the mean size) in rev-vdW-DF2, 0.50 (55%) in r²SCAN+rVV10, 0.35 (39%) in optB88-vdW and 0.16 (18%) in RPBE. On average rev-vdW-DF2 put the 7 from the gas 0.56 eV (77%) too low, the 5 splittings on the surface 0.29 eV (31%) too low and the 3 recombinations 0.28 eV (22%) too high. In rev-vdW-DF2, 29 differences between them of over 0.2 eV (0.87 on average) were 58% off, and 86% had the right sign. So rev-vdW-DF2 missed our pass mark (0.2 eV and 25%, with differences under 50% off and 85% right in sign). RPBE met it. Trends between faces are barely tested. No measured case had a halogen, a precursor or a large ligand, or was on Mo or a silicide.", "In all 26 whole reactions that were checked against tabulated enthalpies (of metal halides, carbonyls and RuO₄), all four methods put the way from the gaseous precursor to the film too far uphill, by a mean 1.6 to 1.9 eV a molecule (47% to 57% of the mean size). Their spread doesn't show this error, and how it's shared among the steps is unknown.", "A random 162 steps were searched again on PET-MAD alone, about three times as hard and from another seed. In rev-vdW-DF2 its top was over 0.1 eV lower (about 14% of a typical barrier) in 24, and that much higher in 11. Only 10 of the lower ones were converged saddles that lead to the products, and those were at most 0.5 eV lower.", "As a test of the program alone, VASP made r²SCAN+rVV10 single points on the same structures for 1099 steps of smaller fragments without spin. Its barriers differed from our DFT code's by a mean 0.004 eV (0.6% of their mean size), and by at most 0.03."], "outcome": "The top is a saddle that was converged on DFT's forces, with a negative curvature along its mode. DFT relaxations from its two sides gave the structures before and after it. Those could stop at 0.05 eV/Å, so either may be a shelf and no true minimum.", "top_above_the_reactants_eV": {"rev-vdW-DF2": 1.15, "r²SCAN+rVV10": 1.18, "optB88-vdW": 1.16, "RPBE": 1.4, "range": "0.25 eV, 20% of their mean size (0.03 eV without RPBE)"}, "reaction_energy_eV": {"rev-vdW-DF2": 0.28, "r²SCAN+rVV10": 0.07, "optB88-vdW": 0.41, "RPBE": 0.87, "range": "0.80 eV, 196% of their mean size (0.34 eV without RPBE)", "signs": "agree"}, "rates": {"about": "By transition-state theory, at kT/h over the highest in free energy of the top and the two sides, with no tunnelling, diffusion or count of equivalent paths. Where two fragments meet, a constant is per site, and is to be multiplied by both coverages. The adsorbate's atoms vibrate harmonically on a rigid slab, with imaginary modes and those under 50 cm⁻¹ raised to that, which understates the entropy of what is loosely bound.", "°C": [200, 300, 400], "forward": {"rev-vdW-DF2_zero_point_change_to_the_top_eV": -0.22, "rev-vdW-DF2_prefactor_over_the_top_at_300_°C_per_s": "4.6e+12", "log10_rate_constant_per_s": {"rev-vdW-DF2": [2.6, 4.4, 5.7], "r²SCAN+rVV10": [2.3, 4.1, 5.5], "optB88-vdW": [2.5, 4.3, 5.6], "RPBE": [-0.1, 2.2, 3.8], "range": [2.7, 2.2, 1.9], "range_without_RPBE": [0.3, 0.3, 0.2]}}, "backward": {"rev-vdW-DF2_zero_point_change_to_the_top_eV": -0.02, "rev-vdW-DF2_prefactor_over_the_top_at_300_°C_per_s": "5.8e+13", "log10_rate_constant_per_s": {"rev-vdW-DF2": [4.5, 6.2, 7.4], "r²SCAN+rVV10": [2.0, 4.1, 5.6], "optB88-vdW": [5.8, 7.2, 8.3], "RPBE": [8.2, 9.2, 10.0], "range": [6.2, 5.1, 4.4], "range_without_RPBE": [3.8, 3.1, 2.7]}}}, "in_rev-vdW-DF2": {"apart": {"Pt(cod)*": "Pt to 3 Pt", "Pt(cyclo[CH2CH2CHCHCH2CHCHCH])*": "Pt to 3 Pt; C to 1 Pt (×2)", "H*": "H to 3 Pt"}, "along_the_path": {"before": {"eV_against_the_top_on_the_structures_mesh": -1.14, "parting_C9–H11_Å": 1.1, "bonded": "Pt to 3 Pt"}, "top": {"eV_against_the_top_on_the_structures_mesh": 0.0, "parting_C9–H11_Å": 1.6, "bonded": "Pt to 3 Pt; H to 1 Pt"}, "after": {"eV_against_the_top_on_the_structures_mesh": -0.49, "parting_C9–H11_Å": 4.13, "bonded": "Pt to 3 Pt; H to 1 Pt"}}, "at_the_top": {"bonds_to_the_slab_Å": {"Pt1–Pt(s)": [2.6, 2.62, 2.72], "H11–Pt(s)": [1.68]}, "own_bonds_Å": {"Pt1–C2": 2.16, "Pt1–C4": 2.18, "C2–C4": 1.42, "C4–C6": 1.53, "C6–C9": 1.52, "C9–C12": 1.39, "Pt1–C14": 2.13, "C12–C14": 1.45, "C14–C16": 1.54, "C2–C19": 1.51, "C16–C19": 1.53}, "bader_charge_e": 0.49, "bader_charges_e": {"Pt1": 0.19, "C2": -0.05, "C4": -0.06, "C6": 0.04, "C9": -0.06, "C12": -0.03, "C14": -0.06, "C16": 0.05, "C19": 0.06}, "work_function_eV": {"clean": 5.95, "with_it": 4.5}, "d_band_centre_of_the_bonded_atoms_when_clean_eV": -2.18, "largest_move_of_a_slab_atom_Å": 0.16, "wavenumbers_cm-1": "549i 41 59 69 86 98 119 162 193 230 281 292 385 406 447 461 499 547 632 685 720 756 772 805 819 835 853 885 930 967 978 988 1013 1035 1084 1143 1155 1173 1177 1225 1263 1285 1289 1314 1324 1348 1366 1409 1421 1450 1456 1501 2906 2909 2958 2961 2964 2976 2986 2990 3004 3032 3043", "structure_Å": "Pt1 0.00 0.00 2.05; C2 1.05 -0.75 3.78; H3 2.12 -0.69 3.54; C4 0.34 -1.83 3.20; H5 0.94 -2.46 2.53; C6 -0.91 -2.53 3.72; H7 -0.89 -2.53 4.83; H8 -0.85 -3.58 3.42; C9 -2.24 -1.98 3.24; H10 -3.12 -2.62 3.39; H11 -2.38 -2.50 1.73; C12 -2.43 -0.61 3.10; H13 -3.38 -0.27 2.64; C14 -1.48 0.41 3.52; H15 -1.83 1.42 3.28; C16 -0.91 0.29 4.95; H17 -1.15 1.21 5.50; H18 -1.43 -0.52 5.48; C19 0.60 0.05 4.97; H20 0.91 -0.44 5.91; H21 1.13 1.02 4.95; Pt(s) -0.41 -1.45 -0.10; Pt(s) -0.74 1.47 0.04; Pt(s) 1.85 0.30 0.08; Pt(s) -2.64 -3.01 0.15"}}, "run_times": ["a search for a fragment's poses with the learned potential PET-MAD (97 atoms): 759 s on 16 vCPUs (Intel Xeon).", "a search for a step's saddles with the learned potential PET-MAD (97 atoms): 1,709 s on 16 vCPUs (AMD EPYC).", "rev-vdW-DF2 search for a saddle and its ends in our DFT code, with the learned potential PET-MAD choosing the steps, 2 runs (97 atoms): 1,321 to 2,153 s each on 16 vCPUs (AMD EPYC, Intel Xeon).", "rev-vdW-DF2 relaxation of a slab in our DFT code (76 atoms): 85 s on 16 vCPUs (Intel Xeon).", "rev-vdW-DF2 single point on a slab in our DFT code, with a search for lower electronic states, 3 runs (76 to 97 atoms): 26 to 1,034 s each on 16 vCPUs (AMD EPYC, Intel Xeon).", "r²SCAN+rVV10 single point on a slab in our DFT code, with a search for lower electronic states, 2 runs (76 to 97 atoms): 201 to 361 s each on 16 vCPUs (AMD EPYC).", "optB88-vdW single point on a slab in our DFT code, with a search for lower electronic states, 2 runs (76 to 97 atoms): 99 to 106 s each on 16 vCPUs (AMD EPYC).", "RPBE single point on a slab in our DFT code, with a search for lower electronic states, 2 runs (76 to 97 atoms): 88 to 146 s each on 16 vCPUs (Intel Xeon).", "searches for saddles and their ends with a learned potential, and not DFT (97 atoms): 14 s on one shared H100.", "rev-vdW-DF2 force constants of an adsorbate by finite differences in our DFT code, 4 runs (97 atoms): 765 to 1,518 s each on 16 vCPUs (AMD EPYC, Intel Xeon)."]}